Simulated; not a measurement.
{"formula": "FrZnCmS3", "space_group": "Cmcm", "property": "band gap", "method": {"name": "HSE06, without phonons or spin–orbit coupling, but for the values that name the coupling", "program": "dft", "known_error": "We have no test on such magnets, and in our tests on four magnetic dioxides of actinides HSE06 missed the measured gap by 0.3 eV on average."}, "notes": ["Whether the gap is direct is judged in the zone of the magnetic cell, which is twice as large as the crystal's primitive cell and folds its bands.", "That is with the moments along c, and is only an estimate, since a magnet's band edges may be other states in the two methods.", "The remaining notes are on the crystal's structure and ground state.", "Nearly all the compounds of Cm and Fr from which the hull is built are copies of like elements' compounds, so a missing competing phase is likelier than usual.", "r²SCAN+rVV10 can choose the wrong magnetic order, or give one to a crystal that really has none."], "caution": "The crystal's structure or ground state is in some doubt; see the notes after the results.", "structure": {"cell": {"a": 4.062, "b": 15.562, "c": 10.731}, "sites": [["Fr", "4c", 0, 0.2623, 0.25], ["Zn", "4c", 0, 0.5417, 0.25], ["Cm", "4a", 0, 0, 0], ["S", "4c", 0, 0.9523, 0.25], ["S", "8f", 0, 0.3847, 0.564]], "relaxed_in": "r²SCAN+rVV10", "starting_structure": "a guess, made by putting other elements into another crystal's structure, with its cell estimated from like compounds, by learned potentials and a fit to DFT's volumes"}, "values": {"band_gap_eV": 3.59, "gap_type": "direct", "least_direct_gap_eV": 3.59, "band_gap_with_spin_orbit_eV": 3.41}, "ground_state": {"method": "r²SCAN+rVV10", "program": "dft", "energy_above_hull_meV_per_atom": 0, "band_gap_eV": 2.92, "band_gap_with_spin_orbit_eV": 2.74, "magnetic_order": "antiferromagnetic"}, "notes_on_the_results": {"notes": ["The gap with spin–orbit coupling is HSE06's, less the 0.18 eV that the coupling takes from the gap in r²SCAN+rVV10 on this structure.", "The remaining notes are on the crystal's structure and ground state.", "The ground state's band edges weren't searched for again with spin–orbit coupling, so its gap with that may be too wide."]}, "run_times": {"this_property": ["HSE06 single point with band energies (24 atoms, 6 k-points, bands at 3 k-points, spin-polarised): 3.5 min on 32 vCPUs (AMD EPYC)."]}}